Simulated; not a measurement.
{"formula": "Pd6GaSb", "space_group": "P4/mmm", "property": "electric field gradients and quadrupole couplings", "method": {"name": "r²SCAN", "program": "our DFT code", "known_error": "In our tests on 74 crystals, 83 quadrupole couplings of various elements lay typically 10% from the measured ones, and within 25% four times in five, though small ones can be far off."}, "notes": ["The gradients are for atoms at rest. Vzz is the tensor's principal value of largest size. A coupling is the size of eQVzz/h, for the isotope's tabulated quadrupole moment Q (Stone, IAEA, INDC(NDS)-0833, 2021). A site's number counts its element's sites in the structure's order.", "Spin–orbit coupling is left out, which can move the gradients at and beside Sb. In our tests it moved some heavy elements' by next to nothing, and Bi's in Bi₂Se₃ by over half."], "caution": "Some of these results are doubtful; see the notes after them.", "values": {"sites": {"Pd1": {"Vzz_1e21_V_per_m2": -6.34, "asymmetry": 0.0, "isotope": "105Pd", "quadrupole_coupling_size_MHz": 101, "highest_NQR_line_MHz": 30.3}, "Pd2": {"Vzz_1e21_V_per_m2": -9.87, "asymmetry": 0.0, "isotope": "105Pd", "quadrupole_coupling_size_MHz": 158, "highest_NQR_line_MHz": 47.3}, "Pd3": {"Vzz_1e21_V_per_m2": -7.78, "asymmetry": 0.01, "isotope": "105Pd", "quadrupole_coupling_size_MHz": 124, "highest_NQR_line_MHz": 37.2}, "Ga": {"Vzz_1e21_V_per_m2": -0.03}, "Sb": {"Vzz_1e21_V_per_m2": 1.49, "asymmetry": 0.0, "Vzz_axis": "along c", "isotope": "121Sb", "quadrupole_coupling_size_MHz": 19.6, "highest_NQR_line_MHz": 5.87}}}, "structure": {"cell": {"a": 3.96, "c": 7.865}, "sites": [["Pd", "1a", 0, 0, 0], ["Pd", "1b", 0, 0, 0.5], ["Pd", "4i", 0, 0.5, 0.2425], ["Ga", "1c", 0.5, 0.5, 0], ["Sb", "1d", 0.5, 0.5, 0.5]], "relaxed_in": "r²SCAN", "starting_structure": "a calculated one from the Alexandria database"}, "ground_state": {"method": "r²SCAN", "program": "our DFT code", "energy_above_hull_meV_per_atom": 26, "magnetic_order": "none"}, "notes_on_the_results": {"notes": ["By Löwdin's projections, Sb's p orbital along the axis of Vzz holds 1.00 electrons, and the two across it 1.02 each on average. These counts move charge from anions to cations, so they compare only between sites with like neighbours, and to about 0.03 electron. In our tests an imbalance of under 0.2 electron followed the gradient poorly.", "The gradient at Pd1, Pd2 and Pd3 is what is left of large parts that cancel. In our repeats of gradients over 0.3 × 10²¹ V/m² that passed our other checks, our DFT code's and VASP's sizes differed by over a quarter at 3 of 36 sites of Pd and 12 of 55 of Pt.", "At Pd1, Pd2, Pd3 and Ga, a coarser mesh of k-points may change the gradient by up to a quarter, or by 0.04 × 10²¹ V/m² where it is small.", "At Ga the asymmetry comes out as 0.00, and 69Ga's coupling and highest NQR line as 0.111 and 0.055 MHz. Only Vzz is given as a value, and it shows only that the gradient is near zero, since in a metal so small a one may be mostly the k-mesh's noise."]}, "run_times": {"this_property": ["Our DFT code, r²SCAN single point with electric field gradients (8 atoms, 3,150 k-points): 16 s on 16 vCPUs (AMD EPYC).", "Our DFT code, r²SCAN single point with electric field gradients (8 atoms, 1,536 k-points): 26 s on 4 vCPUs (AMD EPYC).", "Our DFT code, r²SCAN single point (8 atoms, 810 k-points): 21 s on 4 vCPUs (AMD EPYC).", "Together these used 7.4 vCPU-minutes."]}}